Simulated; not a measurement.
{"formula": "CaLaO(BO3)", "space_group": "Pnma", "property": "lattice thermal conductivity", "of": {"temperature_K": 600}, "method": {"name": "the phonons' Boltzmann equation with three-phonon, four-phonon and isotope scattering, and wave-like tunnelling between branches, on forces from r²SCAN", "program": "The DFT code, phono3py 4.13 and FourPhonon 1.3, with our own scripts for the force constants", "known_error": "In our tests near 300 K, some in PBEsol, crystals that were too anharmonic for this method or had imaginary modes came out at 0.3 to 4 times the measured value."}, "notes": ["The crystal is taken as perfectly ordered, and any mixing of its elements on one kind of site, as in a solid solution, would usually lower the conductivity, and greatly if their masses differ widely.", "Wavevectors q are in the reciprocal axes of the conventional cell.", "The remaining notes are on the crystal's structure and ground state.", "The gap in r²SCAN is typically 20 to 30% too narrow, by our tests."], "caution": "Some of these results are doubtful; see the notes after them.", "values": {"conductivity_W_per_m_K": null}, "structure": {"cell": {"a": 10.615, "b": 3.788, "c": 10.026}, "sites": [["Ca", "4c", 0.0764, 0.25, 0.1904], ["La", "4c", 0.1293, 0.25, 0.5802], ["B", "4c", 0.1875, 0.25, 0.872], ["O", "4c", 0.0621, 0.25, 0.8327], ["O", "4c", 0.2179, 0.25, 0.0065], ["O", "4c", 0.2813, 0.25, 0.7746], ["O", "4c", 0.4938, 0.25, 0.1072]], "relaxed_in": "r²SCAN", "starting_structure": "a guess, made by putting other elements into another crystal's structure, and relaxing or resizing it with learned potentials"}, "ground_state": {"method": "r²SCAN", "program": "dft", "energy_above_hull_meV_per_atom": 29, "magnetic_order": "none"}, "notes_on_the_results": {"notes": ["The conductivity isn't settled, since the calculation gives its phonons a mean width of 9.9% of their frequencies, which is too wide for the method, whose limit is 8%. That width may be the method's error, since the crystal has stiff bonds, with phonons up to 1311 cm⁻¹, and where such bonds swing, as in a molecular ion, this method can overstate four-phonon scattering. Without four-phonon scattering, whose calculated rates are unsure once they are so high, the mean width would be 4.9%. The fitted force constants give no imaginary phonon.", "The solution itself came to 1.35 W/(m K), as a mean over directions. That and the figures below may be far off, and count as no values. In our tests, crystals that were too anharmonic mostly came out at 0.4 to 0.9 times their measured conductivities, but CuI at 4 times. The force constants were fitted to the forces in 50 randomly displaced supercells, with Born charges found by perturbation theory with r²SCAN.", "By direction, the solution came to 1.03 W/(m K) along a, 1.80 along b and 1.22 along c.", "The heat capacity is 2.56 MJ/(m³ K). In displacements as large as classical thermal motion's, the cubic forces are 20% of the harmonic ones. The strongest bonds set that figure, which says little of a loosely held atom. Over all the modes, most of which carry little heat, the phonons' widths are on average 9.9% of their frequencies, and would be 4.9% without four-phonon scattering. Four-phonon collisions make 24% of the scattering of those that carry the heat.", "Half of the heat is carried by phonons below 57 cm⁻¹, and nine tenths below 352, in a spectrum that reaches 1311 and whose widest gap runs from 904 to 1163. Half is carried by free paths of over 6.1 nm, in modes that hold 0.73% of the heat capacity. Half is carried by phonons that are faster than 2.4 km/s, and half by those that live longer than 2.1 ps. These medians follow whichever modes still carry the heat, so more scattering can raise them.", "By frequency, in steps of 50 cm⁻¹ from zero, the shares of the heat are 44, 27, 8, 7, 2, 1, 1, 3 and 3%, with 4% above 450. By branch, counted from the lowest at each wavevector, the first 6 carry 27, 18, 13, 4, 3 and 3%, and the other 78 together 32%.", "These are the 8 modes with the largest shares of the heat on this mesh of 165 wavevectors, each with its number of equivalent wavevectors, its frequency, speed and lifetime, and their joint share: branch 1 at q = (0, 1/11, 0), ×2, 19 cm⁻¹, 2.4 km/s, 40 ps, 5.5%; branch 1 at q = (0, 0, 1/5), ×2, 16 cm⁻¹, 2.3 km/s, 48 ps, 4.7%; branch 3 at q = (0, 0, 1/5), ×2, 42 cm⁻¹, 6.0 km/s, 7.0 ps, 4.5%; branch 2 at q = (1/3, 1/11, 0), ×4, 41 cm⁻¹, 2.9 km/s, 8.3 ps, 3.4%; branch 3 at q = (0, 1/11, 1/5), ×4, 57 cm⁻¹, 5.2 km/s, 2.8 ps, 3.0%; branch 1 at q = (1/3, 1/11, 1/5), ×8, 42 cm⁻¹, 2.4 km/s, 6.0 ps, 2.9%; branch 3 at q = (0, 1/11, 0), ×2, 47 cm⁻¹, 5.7 km/s, 3.2 ps, 2.4%; branch 2 at q = (0, 1/11, 0), ×2, 23 cm⁻¹, 3.0 km/s, 10 ps, 2.1%. The modes nearest Γ also stand for the longer waves that the mesh misses, so their shares, and those of the lowest frequencies, depend on the mesh. The four-phonon rates are sampled at random, so the lifetime and share of a mode that is scattered mostly that way can be far off.", "It would be 31% higher without four-phonon scattering, 1% higher with one isotope of each element, and the same by relaxation times, which treat every collision as resisting the flow. Tunnelling between modes gives 32% of it, or 0.43 W/(m K), which is left out of the shares of the heat above. Our own correction for the longest sound waves, which phono3py's mesh samples poorly, gives 11% of the conductivity. In grains of 100 nm, whose walls scatter every phonon, it is 1.22 W/(m K), or 90% as much. That includes 0.43 W/(m K) of tunnelling, which was calculated again with the walls' scattering added to the modes' widths. Of the heat in those grains, tunnelling aside, half is carried below 63 cm⁻¹ and nine tenths below 384, and the lowest three branches carry 52%. With tunnelling, the conductivity within such a grain is 0.96 W/(m K) along a, 1.63 along b and 1.07 along c. Tunnelling isn't calculated again for the mean values without four-phonon scattering and with one isotope of each element, but is held at 0.43 W/(m K).", "By the fitted force constants, the lowest optical mode at Γ is 60 cm⁻¹, moving the atoms mostly along b, with 79% of its kinetic energy on La and 16% on O; and the lowest mode of the waves that double the cell, at q = (0, 0, 1/2), is 38 cm⁻¹, moving the atoms mostly along b, with 61% of its kinetic energy on La, 24% on O and 12% on Ca. Under 40 cm⁻¹ the fit can be off by tens of cm⁻¹, and can hide a weak instability. A mode can be low because its atoms are heavy, so these shares needn't show which atom is held most loosely.", "At 600 K its phonons are strongly damped. Heat then also shifts their frequencies, which is left out, and can change the value by a third or more. The widths and the four-phonon share may be too high, and the conductivity too low, since the crystal has stiff bonds, with phonons up to 1311 cm⁻¹, and where such bonds swing, as in a molecular ion, this method can overstate four-phonon scattering.", "A separate calculation of its harmonic spectrum, by frozen waves, found no imaginary mode at its own wavevectors."]}, "run_times": {"this_property": ["Drawing of randomly displaced supercells: 1 s on 4 vCPUs (AMD EPYC).", "r²SCAN single point, 54 runs: from 10 s (140 atoms, 1 k-point) to 59 s (140 atoms, 2×2×2 k-mesh) on 16 vCPUs (AMD EPYC), summing to 19 min.", "r²SCAN DFPT permittivity and Born charges with their ground state (28 atoms, 24 k-points, further k-points of its own for the field's response): 16 s on 16 vCPUs (AMD EPYC).", "phono3py and FourPhonon, phonon Boltzmann transport with three-phonon scattering and randomly sampled four-phonon processes, after a fit of force constants to given forces (28 atoms, 165 three-phonon q-points): 6.8 min on 16 vCPUs (AMD EPYC).", "Together these used 6.8 vCPU-hours."]}}